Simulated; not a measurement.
{"formula": "Ce5PuP6", "space_group": "C2/m", "property": "magnetic ground state among collinear orders", "method": {"name": "r²SCAN", "program": "dft", "known_error": "On compounds of Ce, Yb and the actinides in our tests, it told rightly whether a magnet has a net moment or is an antiferromagnet in 29 of 41, and gave moments to 30 of 43 that have no magnetic order."}, "notes": ["The moments are spins alone, and a site's is that within a sphere whose radius is about 0.4 of its atom's shortest bond.", "A label such as Ce1 counts that element's sites, in the structure's order.", "The values with spin–orbit coupling rest on a further run, with no atom moved and the spins started along c. All the others leave it out. A small change in Ce's spin doesn't show that the coupling matters little.", "r²SCAN leaves the 4f electron of trivalent Ce at the Fermi level, which can make an insulator a metal. A partly filled 4f shell has several states in r²SCAN, and a calculation can end in one that is up to 0.1 eV per atom above the lowest.", "A partly filled 5f shell has several states in r²SCAN, and a calculation can end in one that is up to 0.1 eV per atom above the lowest, with another gap and another ranking of the magnetic orders. In our tests, r²SCAN's volumes for metals with moments on plutonium ran from 6% too small to 10% too large.", "The moments on plutonium are the spins alone, without the orbital moment, which opposes the spin and is usually as large or larger. The real moments on plutonium, and their order, may be quite different, and in many such metals they vanish. With five 5f electrons plutonium's real moment is about 1 μB at most, and with six it is zero, so a larger spin here doesn't mean a larger real moment.", "DFT can miss strong correlation in the 5f bands of plutonium, so the real states at the Fermi level may be quite different.", "r²SCAN can give a metal moments that are too large, or that the real one lacks, and can choose the wrong order.", "The moment on Ce is the spin alone, without the orbital moment, which opposes the spin and is usually larger."], "caution": "Some of these results are doubtful; see the notes after them.", "structure": {"cell": {"a": 7.231, "b": 12.513, "c": 7.226, "beta": 109.5}, "sites": [["Ce", "2a", 0, 0, 0], ["Ce", "4g", 0, 0.3326, 0], ["Ce", "4h", 0, 0.1666, 0.5], ["Pu", "2d", 0, 0.5, 0.5], ["P", "4i", 0.2528, 0, 0.748], ["P", "8j", 0.2482, 0.3346, 0.7483]], "relaxed_in": "r²SCAN", "starting_structure": "a calculated one from the Alexandria database"}, "values": {"magnetic_order": "antiferromagnetic", "kind_of_order_is_decided_in_this_method": false, "net_moment_μB_per_formula_unit": 0.0, "site_moments_μB": {"Ce1": [0.86, -0.86], "Ce2": [0.86, -0.86], "Ce3": [0.85, -0.85], "Pu": [4.77, -4.77], "P1": [0.04, -0.04], "P2": [0.03, -0.03]}, "with_spin_orbit": {"sizes_of_spin_moments_μB": {"Ce": 0.83, "Pu": 4.54}}, "without_it_on_the_same_k_points": {"sizes_of_spin_moments_μB": {"Ce": 0.85, "Pu": 4.78}}, "list_of_orders": [{"order": "spins opposed in half of the Pu–Pu pairs at 7.22 Å, half of the Ce2–Ce3 pairs at 4.16 Å and 1/3 of the Ce1–Ce2 pairs at 4.17 Å", "energy_meV_per_magnetic_atom": -8.5}, {"order": "spins opposed in 3/4 of the Pu–Pu pairs at 7.22 Å, 1/4 of the Ce2–Ce3 pairs at 4.16 Å and 1/3 of the Ce1–Ce2 pairs at 4.17 Å", "energy_meV_per_magnetic_atom": -8.4}, {"order": "spins opposed in half of the Pu–Pu pairs at 7.22 Å, 3/4 of the Ce2–Ce3 pairs at 4.16 Å and half of the Ce1–Ce2 pairs at 4.17 Å", "energy_meV_per_magnetic_atom": -8.1}, {"order": "Ce opposed to Pu", "energy_meV_per_magnetic_atom": -6.0}, {"order": "parallel spins", "energy_meV_per_magnetic_atom": 0}]}, "ground_state": {"method": "r²SCAN", "program": "dft", "energy_above_hull_meV_per_atom": 4}, "notes_on_the_results": {"notes": ["By their coarse meshes of k-points, the list's energies can be several meV off.", "The magnetic order is undecided, since the lowest states are too close to rank with confidence. One of them has a net moment of 1.7 μB per formula unit, and the values are for another. Pu spins are opposed in half of the Pu–Pu pairs at 7.23 Å and in all at 8.34 Å. Ce spins are opposed in half of the Ce1–Ce2 pairs at 4.16 Å and in half of the Ce2–Ce2 pairs at 4.16 Å.", "This is the lowest state found from 45 collinear starts. The list's distances and energies, per Ce or Pu atom, are from rougher runs with fewer k-points, on the structure relaxed from parallel spins. The order that ends lowest has half of Pu–Pu at 7.22 Å, 1/4 of Ce2–Ce3 at 4.16 Å and half of Ce1–Ce2 at 4.17 Å opposed. With the two compared states relaxed and with the full k-points, this state lies 6.4 meV per Ce or Pu atom below parallel spins. The list leaves out further states, from −8.0 up."]}}